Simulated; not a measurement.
{"material": "amorphous In₇₇Ga₁₇Sn₆ oxide", "family": "amorphous oxide semiconductors", "design": {"base": "In", "second": "Sn", "second_percent": 6, "third": "Ga", "third_percent": 17, "fourth": null, "fourth_percent": 0}, "nominal_atomic_percent": {"Ga": 6.72, "In": 30.43, "O": 60.47, "Sn": 2.37}, "method": "One cell of this glass, which learned potentials quenched from the melt and DFT then relaxed. One cell's values scatter about the glass's. Springs kept the hot anions from pairing. So fast a quench leaves more disorder than a real glass has, and the composition may really crystallise or unmix. VASP then calculated the cells in r²SCAN+rVV10 at one k-point, without spin. A cell counts as relaxed if no force is over 0.15 eV/Å. A learned potential proposes how the ions follow a strain or a field, and directions in which it slides are pinned. That can leave one cell's modulus a fifth too high. The moduli are Voigt's averages, an upper bound. Neighbours are counted within 1.32 times the cation's usual distance to its three nearest anions, and their means are over the cations. The mean bond length averages each kind of bond's median. The formation energy is from the elements' crystals and molecules, whose runs had their own cutoff and k-meshes, with no correction. The electrons' responses are plain r²SCAN's. ε∞ is from our DFT code, by perturbation theory on a 3×3×3 mesh, with the cells as VASP had relaxed them. The ions' part of κ is VASP's, with Born charges from a finite field at one k-point. The spectrum is VASP's, of independent electrons on a 3×3×3 mesh, with the empty bands raised by HSE06's shift. Tauc's line is fitted where α is 30,000 to 200,000 per cm, and no gap is given where it ends well below the cells' lowest transitions. The index is at 633 nm, from our DFT code's ε∞, with that spectrum's dispersion.", "check_against_measurements": {"summary": "Against measurements on dense films and bulk glasses of oxides and oxynitrides, this method's mean error, and its root-mean-square error in a change, were: density 1% low and 5% (45 cases); Young's modulus 18% low and 21% (29 cases); index 1% high and 3% (34 cases); dielectric constant κ 3% low and 37% (76 cases); Tauc gap 13% low and 23% (31 cases, and 1 with no value). Over amorphous materials of all sorts, they were 1% high and 2% for 50 bond lengths, and 1% high and 13% for 53 coordination numbers. No formation energy or thermal conductivity was compared. Those cases had ε∞ from VASP's finite field at one k-point, so the index and κ with our DFT code's ε∞ haven't been compared with measurements.", "properties": {"density": {"bar": "met", "least_change_taken_as_resolved": "12%"}, "Young's modulus": {"bar": "missed, with an error in a change of 21% (23% among films), against a bar of 11% and 64% for predicting no change", "least_change_taken_as_resolved": "26%"}, "refractive index": {"bar": "missed, with an error in a change of 4.1% among films, against a bar of 3.5% and 19% for predicting no change", "least_change_taken_as_resolved": "7%"}, "dielectric constant κ": {"bar": "missed, with an error in a change of 37% (45% among films), against a bar of 15% and 90% for predicting no change", "least_change_taken_as_resolved": "57%"}, "mean bond length": {"bar": "missed, with an error in a change of 2.7% among films, against a bar of 2% and 22% for predicting no change", "least_change_taken_as_resolved": "4%"}, "mean coordination number": {"bar": "missed, with an error in a change of 13% (15% among films), against a bar of 10% and 69% for predicting no change", "least_change_taken_as_resolved": "17%"}}}, "atoms_in_the_cell": {"Ga": 7, "In": 31, "O": 61, "Sn": 2}, "density_g_per_cm3": 6.63, "youngs_modulus_gpa": 111.149, "mean_coordination": 5.45, "mean_bond_length_angstrom": 2.118, "formation_energy_ev_per_atom": -1.809, "static_dielectric_constant": 15.111, "refractive_index": 2.157, "bulk_modulus_gpa": 120.091, "shear_modulus_gpa": 41.296, "electronic_dielectric_constant": 4.381, "hse06_gap_between_levels_at_gamma_ev": 2.305, "failures": [], "structure_from_the_learned_potential": {"cubic_cell_side_angstrom": 10.981, "positions_angstrom": {"Ga": [[6.761, 1.708, 8.479], [7.157, 6.457, 7.795], [5.2, 2.209, 4.764], [6.931, 4.451, 10.298], [5.597, 8.237, 5.739], [2.391, 2.077, 3.003], [4.187, 0.023, 7.005]], "In": [[4.183, 5.041, 1.462], [3.936, 10.182, 10.824], [0.766, 8.898, 8.875], [6.677, 9.548, 8.821], [0.344, 5.873, 6.38], [4.908, 10.864, 3.199], [10.564, 10.896, 3.174], [9.644, 0.403, 8.394], [7.531, 8.879, 3.364], [8.996, 5.782, 2.195], [6.392, 5.44, 4.832], [8.967, 3.865, 7.206], [3.193, 7.374, 7.006], [4.6, 6.851, 9.977], [9.408, 8.951, 0.505], [1.69, 5.185, 9.269], [8.104, 0.646, 5.483], [0.671, 2.84, 5.397], [0.709, 7.762, 3.777], [4.213, 2.456, 10.69], [0.759, 0.06, 0.345], [9.649, 3.012, 10.935], [1.198, 10.735, 6.064], [9.641, 5.903, 9.686], [4.038, 3.756, 7.537], [8.485, 2.798, 3.115], [0.977, 4.445, 1.737], [4.302, 7.819, 2.586], [9.082, 8.51, 6.306], [3.145, 5.127, 4.734], [1.359, 7.603, 0.839]], "O": [[3.789, 9.758, 1.879], [5.523, 3.939, 0.378], [4.826, 3.814, 5.53], [0.048, 6.291, 2.271], [9.777, 1.554, 4.346], [2.716, 0.906, 10.388], [4.733, 8.843, 9.519], [10.045, 3.664, 2.007], [10.692, 9.675, 7.189], [5.615, 0.259, 8.187], [8.467, 7.779, 1.979], [4.248, 1.878, 3.165], [8.903, 9.923, 4.541], [7.915, 2.364, 1.093], [0.207, 9.167, 1.81], [1.397, 7.102, 8.064], [1.977, 9.267, 10.619], [10.396, 10.117, 9.908], [1.073, 1.136, 2.082], [9.387, 0.023, 1.343], [6.856, 10.709, 2.487], [8.366, 5.298, 0.277], [5.42, 8.891, 3.953], [4.742, 6.555, 5.773], [5.622, 3.078, 8.881], [0.216, 4.592, 10.732], [7.733, 4.754, 3.435], [10.159, 4.212, 5.555], [0.303, 1.504, 7.183], [2.079, 4.287, 6.423], [2.408, 7.118, 2.608], [4.05, 9.197, 6.42], [1.974, 6.802, 5.315], [3.707, 5.76, 8.343], [4.677, 5.601, 3.383], [1.873, 1.326, 4.739], [2.689, 3.325, 9.231], [8.103, 10.216, 7.245], [7.997, 1.024, 9.68], [5.096, 0.459, 5.356], [0.901, 9.734, 4.342], [8.863, 7.118, 8.07], [2.209, 10.53, 7.922], [6.28, 8.024, 7.475], [7.305, 7.558, 5.076], [10.685, 7.524, 10.444], [7.276, 5.003, 6.695], [3.377, 1.711, 7.272], [2.857, 3.395, 1.305], [2.692, 6.113, 10.933], [8.437, 3.813, 9.279], [8.18, 1.911, 7.193], [7.493, 9.543, 10.726], [5.163, 6.859, 0.994], [10.741, 4.905, 8.149], [0.062, 1.673, 9.883], [7.011, 2.098, 4.436], [10.231, 7.192, 5.194], [1.776, 3.812, 3.641], [5.406, 0.749, 0.186], [6.409, 5.971, 9.388]], "Sn": [[7.424, 0.448, 0.645], [1.813, 1.553, 8.63]]}}, "structure_relaxed_by_dft": {"cubic_cell_side_angstrom": 10.963, "positions_angstrom": {"Ga": [[6.757, 1.712, 8.472], [7.152, 6.443, 7.769], [5.204, 2.216, 4.754], [6.917, 4.427, 10.287], [5.58, 8.229, 5.726], [2.392, 2.085, 2.989], [4.183, 0.025, 6.993]], "In": [[4.164, 5.035, 1.464], [3.929, 10.161, 10.797], [0.758, 8.879, 8.854], [6.666, 9.532, 8.819], [0.328, 5.864, 6.373], [4.886, 10.853, 3.19], [10.549, 10.879, 3.17], [9.625, 0.407, 8.369], [7.512, 8.871, 3.357], [8.988, 5.783, 2.188], [6.383, 5.43, 4.816], [8.961, 3.849, 7.19], [3.181, 7.363, 7.008], [4.599, 6.834, 9.961], [9.387, 8.938, 0.492], [1.683, 5.172, 9.254], [8.086, 0.646, 5.468], [0.668, 2.831, 5.382], [0.718, 7.742, 3.78], [4.196, 2.447, 10.682], [0.764, 0.054, 0.342], [9.637, 2.983, 10.918], [1.207, 10.717, 6.049], [9.624, 5.887, 9.673], [4.03, 3.753, 7.527], [8.489, 2.802, 3.115], [0.979, 4.445, 1.729], [4.298, 7.806, 2.581], [9.062, 8.499, 6.292], [3.14, 5.127, 4.73], [1.359, 7.591, 0.836]], "O": [[3.771, 9.739, 1.869], [5.502, 3.932, 0.389], [4.821, 3.817, 5.527], [0.056, 6.292, 2.26], [9.785, 1.556, 4.355], [2.708, 0.898, 10.372], [4.719, 8.822, 9.486], [10.038, 3.652, 2.002], [10.677, 9.659, 7.161], [5.601, 0.259, 8.19], [8.472, 7.779, 1.981], [4.256, 1.891, 3.149], [8.891, 9.909, 4.53], [7.886, 2.379, 1.09], [0.211, 9.173, 1.786], [1.377, 7.077, 8.051], [1.984, 9.231, 10.587], [10.366, 10.098, 9.883], [1.072, 1.133, 2.077], [9.365, 0.043, 1.343], [6.839, 10.704, 2.495], [8.346, 5.305, 0.277], [5.4, 8.891, 3.947], [4.73, 6.542, 5.775], [5.6, 3.074, 8.875], [0.214, 4.572, 10.711], [7.721, 4.752, 3.419], [10.137, 4.212, 5.527], [0.297, 1.513, 7.168], [2.071, 4.279, 6.423], [2.41, 7.092, 2.607], [4.019, 9.185, 6.404], [1.969, 6.796, 5.312], [3.699, 5.751, 8.338], [4.679, 5.597, 3.377], [1.894, 1.32, 4.729], [2.68, 3.317, 9.225], [8.081, 10.197, 7.232], [7.984, 1.006, 9.675], [5.114, 0.457, 5.35], [0.906, 9.714, 4.331], [8.871, 7.101, 8.042], [2.197, 10.51, 7.922], [6.283, 8.023, 7.458], [7.296, 7.54, 5.058], [10.673, 7.506, 10.418], [7.272, 4.983, 6.673], [3.366, 1.712, 7.259], [2.845, 3.373, 1.306], [2.685, 6.085, 10.93], [8.416, 3.773, 9.268], [8.173, 1.901, 7.181], [7.459, 9.521, 10.733], [5.166, 6.856, 0.989], [10.717, 4.872, 8.136], [0.06, 1.662, 9.863], [7.018, 2.111, 4.429], [10.21, 7.183, 5.181], [1.771, 3.821, 3.643], [5.391, 0.746, 0.2], [6.403, 5.956, 9.368]], "Sn": [[7.404, 0.458, 0.659], [1.805, 1.553, 8.618]]}}, "run_times": ["r²SCAN response to a field in our DFT code, 4 runs (99 to 101 atoms): 27 to 32 s each on one H100."]}